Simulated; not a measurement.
{"formula": "As2SeS2", "space_group": "P2_1/c", "property": "point defect", "of": {"defect": "S on As's site", "site": ["As", "4e", 0.053, 0.1288, 0.2785]}, "method": {"name": "HSE06 supercell at one k-point, with the atoms held where r²SCAN+rVV10 left them after a search in PBEsol, and corrected for its size", "program": "VASP 6.6.1, with our DFT code for the band gap and the permittivities, and pydefect 0.10.1 for the correction", "known_error": "This sort of defect wasn't checked systematically, but donors' levels deeper than 0.1 eV were 0.3 eV from measured ones on average, and anion vacancies' 0.5 eV."}, "notes": ["Charges from +1 to −1 were calculated, in a supercell of 60 atoms whose images lie 9.5 Å apart. There, at one mean-value k-point, away from Γ, VASP relaxed twelve defect structures with PBEsol, and then, with r²SCAN+rVV10, the best at each charge that the defect held. A relaxation stops, often at its first step in the second functional, once it is predicted to gain under 4 meV more in the first or 8 meV in the second, and that gain is counted. One that runs out of steps may have up to 50 meV left. The size correction (after Kumagai and Oba) uses a static permittivity of 7.8 to 15.4 by axis. Of two sites it is on the one that is lowest at a charge of +1, by 0.46 eV in PBEsol. Its other charges were started only there, and on another site its levels may differ.", "Only the nearest neighbours are listed, so longer bonds may be left out.", "The remaining notes are on the crystal's structure and ground state.", "The gap in r²SCAN+rVV10 is typically 20 to 30% too narrow, by our tests."], "caution": "The crystal's structure or ground state is in some doubt; see the notes after the results.", "values": {"host_band_gap_eV": 1.79, "stable_charges": [1, -1], "further_charges_may_be_stable": true, "transition_levels": [{"charges": "+1/-1", "above_valence_band_eV": 1.02, "below_conduction_band_eV": 0.77}]}, "structure": {"cell": {"a": 4.483, "b": 9.458, "c": 11.921, "beta": 107.48}, "sites": [["As", "4e", 0.053, 0.1288, 0.2785], ["As", "4e", 0.2881, 0.673, 0.9833], ["Se", "4e", 0.1802, 0.0825, 0.6633], ["S", "4e", 0.0602, 0.7044, 0.5987], ["S", "4e", 0.3688, 0.6313, 0.3831]], "relaxed_in": "r²SCAN+rVV10", "starting_structure": "a calculated one from the Alexandria database"}, "ground_state": {"method": "r²SCAN+rVV10", "program": "our DFT code", "energy_above_hull_meV_per_atom": 20, "magnetic_order": "none"}, "notes_on_the_results": {"notes": ["VASP then ran HSE06 on three of the defect's structures and on the perfect cell, with the atoms held. Those are the states that were stable in r²SCAN or might become so, and the hybrid hasn't tested any other charge. The valence-band top is the perfect cell's highest level, moved by r²SCAN's step from its k-point to the true top, and the gap of 1.8 eV is HSE06's by our DFT code.", "As the Fermi level rises through the gap, the defect's charge goes from +1 to −1. (+1/−1) lies 1.02 eV above the valence-band top and 0.77 eV below the conduction-band bottom. It takes more than one electron at once, but there the charge 0 lies 0.09 eV higher, so near that a negative U isn't shown.", "Counting from the valence-band top, the study from r²SCAN+rVV10's energies, in the same gap, has (+1/−1) at 0.97 eV.", "At a charge of +1, it has 2 S at 2.04 to 2.08 Å, where As had 2 S at 2.26 to 2.31 Å and 1 Se at 2.45 Å (of which 1 Se is now 2.88 Å away), and lies 0.3 Å off the site, and one Se atom has moved 0.7 Å away from the defect's site, and one S and one Se have formed a bond of 2.34 Å. At a charge of −1, it has 2 S at 2.03 Å, where As had 2 S at 2.26 to 2.31 Å and 1 Se at 2.45 Å (of which 1 Se is now 3.30 Å away), and lies 0.6 Å off the site.", "The remaining notes are on the crystal's structure and ground state.", "The crystal lies 20 meV per atom above another structure of this formula, one from our own calculations in space group P2_1/c too but with its atoms arranged differently."]}, "run_times": {"this_property": ["Our DFT code, r²SCAN single point, 2 runs (20 atoms): 12 s (20 k-points) and 32 s (84 k-points) on 4 vCPUs (Intel Xeon 6975P-C).", "Our DFT code, r²SCAN single point with band energies, 2 runs (20 atoms, 20 k-points): 24 s (bands at 19 k-points) and 32 s (bands at 63 k-points) on 4 vCPUs.", "Our DFT code, r²SCAN single point with band energies (20 atoms, 48 k-points, bands at 4 k-points): 7 s on 16 vCPUs (AMD EPYC).", "Our DFT code, HSE06 single point with band energies (20 atoms, 45 k-points, bands at 2 k-points): 4.6 min on 32 vCPUs (AMD EPYC).", "Our DFT code, r²SCAN DFPT Γ-point phonons, permittivity and Born charges with their ground state (20 atoms, 48 k-points, further k-points of its own for the field's response): 8 s on one H100 GPU.", "pydefect, finite-size charge corrections, 13 runs: 2 to 3 s each on 4 vCPUs, summing to 28 s.", "Its runs, timed or not, include those on the perfect crystal, and the semilocal search for the defect's structures."]}}